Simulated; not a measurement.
{"series": "ZrCl4* → ZrCl3* + Cl*, on the clean faces of conductors", "what_changes": "the face", "about": "These values are gathered from the members' own records, and the series may have further members that aren't given here. A pair of members is compared in the methods that have both. The methods disagree on it if two put it in opposite orders, each by more than any stated margin, and it's otherwise too close to tell if one is within that margin. Signs are counted likewise. A percentage is null where the mean size is within the margin. Agreement between methods doesn't show that they're right.", "quantities": [{"quantity": "the reaction's energy, in eV", "methods_and_checks": ["Plane-wave PAW DFT. rev-vdW-DF2 made the structures and vibrations, from starts that learned potentials proposed, and r²SCAN+rVV10, optB88-vdW and RPBE are single points on those structures. optB88-vdW is close kin to rev-vdW-DF2, so their agreement shows little, and RPBE has no dispersion, so it binds large fragments too weakly. A star marks what is adsorbed. Each fragment is alone in its cell on a clean face, where a film that grows is crowded and rough. Energies are electronic, with no zero-point energy unless they say so. Against 9 binding energies of H, O and small molecules on Ru, Rh and Ir, derived from measurements, the mean absolute error was 0.33 eV (29% of the mean size) in rev-vdW-DF2, 0.49 (43%) in r²SCAN+rVV10, 0.33 (29%) in optB88-vdW and 0.29 (25%) in RPBE. In rev-vdW-DF2, all of them were too strong. RPBE's error is mostly that of NH₃ and two alkanes, which it binds too weakly or not at all. In rev-vdW-DF2, 7 differences between them of over 0.2 eV (0.61 on average) were 25% off, and 100% had the right sign. So rev-vdW-DF2 missed our pass mark (0.2 eV and 25%, with differences under 50% off and 85% right in sign). Trends between faces are barely tested. No measured case had a halogen, a precursor or a large ligand, or was on Mo or a compound. In all 26 whole reactions that were checked against tabulated enthalpies (of metal halides, carbonyls and RuO₄), all four methods put the way from the gaseous precursor to the film too far uphill, by a mean 1.6 to 1.9 eV a molecule (47% to 57% of the mean size). Their spread doesn't show this error, and how it's shared among the steps is unknown."], "members": [{"member": "D0₂₃-ZrAl₃(110)", "rev-vdW-DF2": 0.47, "r²SCAN+rVV10": 0.55, "optB88-vdW": 0.49, "RPBE": 0.35}, {"member": "ZrSi₂(021)", "rev-vdW-DF2": -0.67, "r²SCAN+rVV10": -0.8, "optB88-vdW": -0.62, "RPBE": -0.74}], "agreement": {"margin": 0.05, "all methods but RPBE": {"on_each_member's_sign": {"agree": 2, "disagree": 0}, "on_each_pair's_order": {"agree": 1, "disagree": 0}}, "all methods": {"on_each_member's_sign": {"agree": 2, "disagree": 0}, "on_each_pair's_order": {"agree": 1, "disagree": 0}}, "r²SCAN+rVV10 against rev-vdW-DF2": {"on_each_member's_sign": {"agree": 2, "disagree": 0}, "on_each_pair's_order": {"agree": 1, "disagree": 0}, "mean_difference": -0.025, "mean_absolute_difference_as_percent_of_the_mean_size": 18.4, "mean_absolute_difference_in_changes_between_members_as_percent_of_their_mean_size": 18.4}, "optB88-vdW against rev-vdW-DF2": {"on_each_member's_sign": {"agree": 2, "disagree": 0}, "on_each_pair's_order": {"agree": 1, "disagree": 0}, "mean_difference": 0.035, "mean_absolute_difference_as_percent_of_the_mean_size": 6.1, "mean_absolute_difference_in_changes_between_members_as_percent_of_their_mean_size": 2.6}, "RPBE against rev-vdW-DF2": {"on_each_member's_sign": {"agree": 2, "disagree": 0}, "on_each_pair's_order": {"agree": 1, "disagree": 0}, "mean_difference": -0.095, "mean_absolute_difference_as_percent_of_the_mean_size": 16.7, "mean_absolute_difference_in_changes_between_members_as_percent_of_their_mean_size": 4.4}}}, {"quantity": "the barrier, as the rise from the reactants to the highest of them, the top and the products, in eV", "methods_and_checks": ["Plane-wave PAW DFT. rev-vdW-DF2 made the structures and vibrations, from starts that learned potentials proposed, and r²SCAN+rVV10, optB88-vdW and RPBE are single points on those structures. optB88-vdW is close kin to rev-vdW-DF2, so their agreement shows little, and RPBE has no dispersion, so it binds large fragments too weakly. A star marks what is adsorbed. Each fragment is alone in its cell on a clean face, where a film that grows is crowded and rough. Energies are electronic, with no zero-point energy unless they say so. Against 15 barriers of small molecules on Ru, Rh, Ir and NiAl, derived from measurements (three are those of functionals that match molecular beams, one of them RPBE), the mean absolute error was 0.41 eV (46% of the mean size) in rev-vdW-DF2, 0.50 (55%) in r²SCAN+rVV10, 0.35 (39%) in optB88-vdW and 0.16 (18%) in RPBE. On average rev-vdW-DF2 put the 7 from the gas 0.56 eV (77%) too low, the 5 splittings on the surface 0.29 eV (31%) too low and the 3 recombinations 0.28 eV (22%) too high. In rev-vdW-DF2, 29 differences between them of over 0.2 eV (0.87 on average) were 58% off, and 86% had the right sign. So rev-vdW-DF2 missed our pass mark (0.2 eV and 25%, with differences under 50% off and 85% right in sign). RPBE met it. Trends between faces are barely tested. No measured case had a halogen, a precursor or a large ligand, or was on Mo or a silicide. In all 26 whole reactions that were checked against tabulated enthalpies (of metal halides, carbonyls and RuO₄), all four methods put the way from the gaseous precursor to the film too far uphill, by a mean 1.6 to 1.9 eV a molecule (47% to 57% of the mean size). Their spread doesn't show this error, and how it's shared among the steps is unknown."], "members": [{"member": "D0₂₃-ZrAl₃(110)", "rev-vdW-DF2": 0.97, "r²SCAN+rVV10": 1.13, "optB88-vdW": 0.95, "RPBE": 0.81}, {"member": "ZrSi₂(021)", "rev-vdW-DF2": 0.21, "r²SCAN+rVV10": 0.05, "optB88-vdW": 0.15, "RPBE": 0.0}], "agreement": {"margin": 0.05, "all methods but RPBE": {"on_each_member's_sign": {"agree": 1, "disagree": 0, "too_close_to_tell": 1}, "on_each_pair's_order": {"agree": 1, "disagree": 0}}, "all methods": {"on_each_member's_sign": {"agree": 1, "disagree": 0, "too_close_to_tell": 1}, "on_each_pair's_order": {"agree": 1, "disagree": 0}}, "r²SCAN+rVV10 against rev-vdW-DF2": {"on_each_member's_sign": {"agree": 1, "disagree": 0, "too_close_to_tell": 1}, "on_each_pair's_order": {"agree": 1, "disagree": 0}, "mean_difference": 0.0, "mean_absolute_difference_as_percent_of_the_mean_size": 27.1, "mean_absolute_difference_in_changes_between_members_as_percent_of_their_mean_size": 42.1}, "optB88-vdW against rev-vdW-DF2": {"on_each_member's_sign": {"agree": 2, "disagree": 0}, "on_each_pair's_order": {"agree": 1, "disagree": 0}, "mean_difference": -0.04, "mean_absolute_difference_as_percent_of_the_mean_size": 6.8, "mean_absolute_difference_in_changes_between_members_as_percent_of_their_mean_size": 5.3}, "RPBE against rev-vdW-DF2": {"on_each_member's_sign": {"agree": 1, "disagree": 0, "too_close_to_tell": 1}, "on_each_pair's_order": {"agree": 1, "disagree": 0}, "mean_difference": -0.185, "mean_absolute_difference_as_percent_of_the_mean_size": 31.4, "mean_absolute_difference_in_changes_between_members_as_percent_of_their_mean_size": 6.6}}}]}